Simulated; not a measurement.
{"formula": "Cu2CdGeTe4", "space_group": "I-42m", "property": "effective masses", "method": {"name": "r²SCAN+rVV10 without spin–orbit coupling or phonons, as the bare bands' conductivity masses, averaged over each edge's carriers at 300 K", "program": "The DFT code and BoltzTraP2 26.3.1"}, "notes": ["A carrier's mass is the harmonic mean over directions.", "The distance to the next band is the least at one k-point, among the states within 0.1 eV of the edge.", "Spin–orbit coupling on its heavy atoms can change the masses markedly.", "Spin–orbit coupling splits a degenerate valence top, and can make the holes' density-of-states mass lighter.", "Coordinates of k are in the reciprocal axes of the conventional cell.", "The remaining notes are on the crystal's structure and ground state.", "r²SCAN+rVV10 puts Cu's and Ag's filled d levels too high, so such a compound's gap is typically 0.6 to 1.1 eV too narrow, and can close.", "With spin–orbit coupling a gap in r²SCAN+rVV10 is usually too narrow, so it needn't be nearer the real one than the gap without."], "caution": "Some of these results are doubtful; see the notes after them.", "values": {"electron_mass_mₑ": 0.21, "electron_masses_by_direction_mₑ": {"in the ab plane": 0.19, "along c": 0.25}, "electron_density_of_states_mass_mₑ": 0.32, "effective_density_of_conduction_states_at_300_K_per_cm3": 4.6e+18, "conduction_bottom_at": "zone-boundary point k = (0.5, 0.5, 0)", "distance_to_the_next_conduction_band_eV": 1.4, "hole_mass_mₑ": 0.48, "hole_masses_by_direction_mₑ": {"in the ab plane": 0.49, "along c": 0.46}, "hole_density_of_states_mass_mₑ": 1.3, "effective_density_of_valence_states_at_300_K_per_cm3": 3.7e+19, "valence_top_at": "Γ", "distance_to_the_next_valence_band_eV": 0.0}, "structure": {"cell": {"a": 6.151, "c": 11.918}, "sites": [["Cu", "4d", 0, 0.5, 0.25], ["Cd", "2a", 0, 0, 0], ["Ge", "2b", 0, 0, 0.5], ["Te", "8i", 0.2359, 0.2359, 0.3622]], "relaxed_in": "r²SCAN+rVV10", "starting_structure": "a calculated one from the Materials Project"}, "ground_state": {"method": "r²SCAN+rVV10", "program": "dft", "energy_above_hull_meV_per_atom": 13, "magnetic_order": "none"}, "notes_on_the_results": {"notes": ["Three bands meet at the valence top.", "The gap of these bands, 0.16 eV, is well under HSE06's with spin–orbit coupling, 0.46, so a light band's mass is probably too light."], "on_the_method": {"known_error": "These bands' gap is far from HSE06's, which our tests don't cover, and a light band's mass can then be off by a factor of two or more."}}, "run_times": {"this_property": ["r²SCAN+rVV10 single point with band energies, 2 runs (8 atoms, 5×5×5 k-mesh): 21 s (bands at 1 k-point) and 51 s (bands at 30 k-points) on 4 vCPUs (AMD EPYC).", "r²SCAN+rVV10 single point with band energies, 5 runs (8 atoms, 5×5×5 k-mesh): from 13 s (bands at 127 k-points) to 49 s (bands at 320 k-points) on 16 vCPUs, summing to 2.7 min.", "BoltzTraP2, band interpolation and Boltzmann transport (8 atoms, 4 bands, 634 irreducible k-points): 18 s on 4 vCPUs (AMD EPYC).", "Together these used 50 vCPU-minutes."]}}